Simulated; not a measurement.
{"formula": "CoPd", "space_group": "Pmma", "property": "magnetic moments under pressure", "method": {"name": "r²SCAN, from cells of slightly less and more volume with the shape and atoms relaxed, at 0 K", "program": "dft", "known_error": "In our tests of r²SCAN on three strongly magnetic metals, the net moment's fall with pressure was within 12% of the measured one in two of them, but three times too small in YFe₂, and in 29 crystals whose d ln m/d ln V was 1 or more, another meta-GGA found no magnetic order in half, and typically differed by a factor of two in the rest."}, "notes": ["The remaining notes are on the crystal's structure and ground state.", "r²SCAN puts the magnetic metals Cr, Fe and Co too low in energy beside many of their compounds, so one that has been made can seem unstable, most of all where that element is among its competing phases.", "r²SCAN can give a metal moments that are too large, or that the real one lacks, and can choose the wrong order."], "caution": "Some of these results are doubtful; see the notes after them.", "structure": {"cell": {"a": 4.269, "b": 2.648, "c": 4.648}, "sites": [["Co", "2e", 0.25, 0, 0.1557], ["Pd", "2f", 0.25, 0.5, 0.6732]], "relaxed_in": "r²SCAN", "starting_structure": "a calculated one from the Open Quantum Materials Database"}, "values": {"log_moment_slope_with_log_volume": 0.17, "hydrostatic_bulk_modulus_GPa": 188}, "ground_state": {"method": "r²SCAN", "program": "dft", "energy_above_hull_meV_per_atom": 56, "magnetic_order": "ferromagnetic"}, "notes_on_the_results": {"notes": ["With 2% less and more volume (steps of 0.02 in ln V), and the shape and atoms relaxed, in the same magnetic order, the pressure changes by +3.96 and −3.55 GPa, which is a bulk modulus of 188 GPa. Each 1% of volume changes a by 0.31%, b by 0.32% and c by 0.36%.", "The integral of the spin density's size, which is 1.39 μB per atom, changes by −0.37% when squeezed and by +0.31% when stretched, so d ln m/d ln V is 0.17. The net moment changes by −0.007 and +0.006 μB per formula unit.", "Its elastic constants didn't settle whether the structure is mechanically stable, and these results are for it with its symmetry kept."]}, "run_times": {"this_property": ["r²SCAN relaxation in a fixed cell, 6 runs (4 atoms, 3,960 k-points, spin-polarised): from 18 s (1 step) to 33 s (3 steps) on 16 vCPUs (AMD EPYC), summing to 2.5 min."]}}